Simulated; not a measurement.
{"formula": "TiSnF6", "space_group": "C2/c", "property": "relaxed structure and formation energy", "method": {"name": "r²SCAN", "program": "dft", "known_error": "On oxides and halides in our tests, it missed measured formation enthalpies by 0.07 eV per atom and volumes by 1% on average. Its competing phases and elements may have used any of our builds. Put on one zero, their energies agreed within 0.13 meV per atom in nine of ten, but about one magnetic run in fifty ended in another state."}, "notes": ["A learned potential took the relaxation's first steps, and DFT finished it. No distortion of lower symmetry was looked for, except any that an order of spins or orbitals brings, so the crystal may be unstable against one.", "The values with spin–orbit coupling rest on a further run, with no atom moved. All the others leave it out.", "The hull is built from a list of measured and predicted phases of these elements, in the same method. Most of those were relaxed by a learned potential and then loosely by DFT, which in a few left the potential's cell as it was.", "In our tests the cohesive energies of 22 transition metals missed by 0.4 eV per atom on average, and a compound carries its elements' errors in proportion.", "A label such as F1 counts that element's sites, in the structure's order.", "The formation energy is relative to ω-Ti (lower in r²SCAN than its usual form), grey Sn and F₂ molecules.", "The gap of a halide in r²SCAN is typically 25 to 35% too narrow, by our tests."], "values": {"formation_energy_eV_per_atom": -3.202, "energy_above_hull_meV_per_atom": 7, "cohesive_energy_eV_per_atom": 4.85, "band_gap_eV": 2.99, "gap_is_direct": false, "least_direct_gap_eV": 3.04, "density_g_per_cm3": 3.96, "volume_Å3_per_atom": 14.72, "magnetic_order": "none", "formation_energy_with_spin_orbit_eV_per_atom": -3.198, "band_gap_with_spin_orbit_eV": 2.99, "least_direct_gap_with_spin_orbit_eV": 3.03, "dimensions_of_bonding": 3, "is_polar": false, "nearest_neighbours_Å": {"Ti–F": 1.83, "Sn–F": 2.19}, "neighbours": {"Ti": "6 F (2 at 1.83, 2 at 1.89 and 2 at 1.91 Å) [TiF₆ octahedron]", "Sn": "6 F (2 at 2.19, 2 at 2.34 and 2 at 2.70 Å)", "F1": "1 Ti at 1.91 Å and 1 Sn at 2.19 Å (Ti–F–Sn 150°)", "F2": "1 Ti at 1.83 Å and 1 Sn at 2.70 Å (Ti–F–Sn 118°)", "F3": "1 Ti at 1.89 Å and 1 Sn at 2.34 Å (Ti–F–Sn 132°)"}, "shortest_distances_of_other_pairs_Å": {"Ti–Sn": 3.86}, "lowest_mixture_of_other_formulas": [{"formula": "TiSn2F8", "space_group": "C2/m", "share_of_atoms": 0.688, "formation_energy_eV_per_atom": -2.983, "structure_is_from": "Alexandria"}, {"formula": "TiF4", "space_group": "Pnma", "share_of_atoms": 0.312, "formation_energy_eV_per_atom": -3.623, "structure_is_from": "the Materials Project"}], "energy_above_that_mixture_meV_per_atom": -20}, "structure": {"cell": {"a": 9.748, "b": 5.015, "c": 9.907, "beta": 103.46}, "sites": [["Ti", "4c", 0.25, 0.25, 0], ["Sn", "4e", 0, 0.2419, 0.25], ["F", "8f", 0.0925, 0.417, 0.8781], ["F", "8f", 0.1435, 0.0523, 0.4975], ["F", "8f", 0.1868, 0.3753, 0.1545]], "relaxed_in": "r²SCAN", "before_relaxation": {"source": "a guess, made by putting other elements into another crystal's structure, and relaxing or resizing it with learned potentials", "space_group": "C2/c", "cell": {"a": 9.772, "b": 5.079, "c": 9.924, "beta": 104.57}, "sites": [["Ti", "4c", 0.25, 0.25, 0], ["Sn", "4e", 0, 0.2376, 0.25], ["F", "8f", 0.0937, 0.4206, 0.8773], ["F", "8f", 0.1421, 0.0481, 0.4922], ["F", "8f", 0.1864, 0.3717, 0.1529]]}}, "notes_on_the_results": {"notes": ["Through its 6 F, Ti shares corners with 6 Sn. Through its 6 F, Sn shares corners with 6 Ti.", "The crystal lies 7 meV per atom above another structure of this formula, one from our own calculations in space group P-1. That structure has a formation energy of −3.209 eV per atom and 15.1 Å³ per atom, and is listed with 16 atoms in its primitive cell. On its own mesh of k-points, that structure's gap is 2.9 eV in r²SCAN.", "The relaxed crystal is itself among the listed phases, one built by analogy with a form of SnGeF₆.", "No moments survive from a start with parallel spins.", "The band gap is indirect, from the zone-boundary point k = (0.5, 0.5, −0.5) to Γ. The least direct gap lies at the zone-boundary point k = (0.5, 0.5, −0.5). Here k is in the reciprocal axes of the conventional cell."]}, "run_times": {"relaxation_and_ground_state": ["The learned potential PET-MAD, first guess at the structure, which DFT may not use (16 atoms): 15 s on 4 vCPUs (AMD EPYC).", "r²SCAN single point, 2 runs (16 atoms): 11 s (24 k-points) and 13 s (50 k-points, spin-polarised) on 4 vCPUs (AMD EPYC).", "r²SCAN single point (16 atoms, 180 k-points): 10 s on 16 vCPUs (AMD EPYC).", "r²SCAN relaxation (16 atoms, 50 k-points, 5 steps): 8 s on 16 vCPUs (AMD EPYC).", "r²SCAN single point with band energies (16 atoms, 50 k-points, bands at 78 k-points): 12 s on 16 vCPUs (AMD EPYC).", "r²SCAN single point with band energies (16 atoms, 50 k-points, bands at 12 k-points): 10 s on 4 vCPUs (AMD EPYC).", "r²SCAN+SOC single point with band energies (16 atoms, 24 k-points, bands at 11 k-points): 10 s on 16 vCPUs (AMD EPYC).", "Together these used 14 vCPU-minutes."]}}